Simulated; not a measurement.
{"formula": "Ga4SnSb2Te", "space_group": "I-42m", "property": "refractive index and optical absorption", "method": {"name": "r²SCAN+rVV10 by independent particles, moved to HSE06's gap, without excitons, local fields, phonons or spin–orbit coupling", "program": "dft", "known_error": "In our tests on 54 crystals with direct gaps over 1.2 eV, it missed the refractive index measured below the gap by 3% on average, while Abbe numbers were about a quarter too high, and absorption near the edge was often only half the measured."}, "notes": ["The remaining notes are on the crystal's structure and ground state.", "The ground state's two gaps alone don't show whether spin–orbit coupling has inverted the bands.", "Without spin–orbit coupling, a narrow gap in r²SCAN+rVV10 of a compound of Sb, Te, Hg or Tl can be too wide as well as too narrow.", "With spin–orbit coupling a gap in r²SCAN+rVV10 is usually too narrow, unless the bands are inverted, so it needn't be nearer the real one than the gap without."], "caution": "Some of these results are doubtful; see the notes after them.", "structure": {"cell": {"a": 6.132, "c": 12.322}, "sites": [["Ga", "8i", 0.2407, 0.2407, 0.1266], ["Sn", "2a", 0, 0, 0], ["Sb", "4d", 0, 0.5, 0.25], ["Te", "2b", 0, 0, 0.5]], "relaxed_in": "r²SCAN+rVV10", "starting_structure": "a calculated one from the Alexandria database"}, "values": {"refractive_index_at_long_wavelengths": 3.76, "electronic_permittivity": 14.1, "refractive_index_at_589_nm": 4.98, "refractive_index_at_589_nm_by_polarisation": {"across c": 5.0, "along c": 4.92}, "birefringence_at_long_wavelengths": 0.024, "birefringence_at_589_nm": 0.085, "abbe_number": null, "onset_of_direct_absorption_at_1_per_μm_eV": 0.88, "onset_above_band_gap_eV": 0.09, "onset_of_direct_absorption_at_10_per_μm_eV": 1.84, "direct_absorption_at_589_nm_per_μm": 41, "efficiency_of_an_ideal_solar_cell_0.5_μm_thick_by_direct_absorption_percent": 23.5}, "ground_state": {"method": "r²SCAN+rVV10", "program": "dft", "energy_above_hull_meV_per_atom": 21, "magnetic_order": "none"}, "notes_on_the_results": {"notes": ["Every transition is moved up by 0.34 eV, which makes the least direct gap 0.79 eV, as in HSE06. That is also its band gap.", "The transition across r²SCAN+rVV10's least direct gap, at Γ, is allowed: its Kane energy 2|p|²/m is 17 eV, as a mean over polarisations. That is summed over the 3 transitions within about 0.03 eV of the lowest.", "The polarisations' onsets lie close together: their spread, from where one reaches 1 per μm to where all do, is 0.01 eV.", "Up to 8 eV, the mean ε₂, smoothed, has peaks of 17 at 2.2 eV and 21 at 4.0 eV.", "Light of 589 nm lies above the direct gap, so the index there is the real part of a complex one, which we haven't tested and which can change fast with the wavelength. The mean index doesn't rise from 656 nm to 486, where it is 4.91 and 3.88, so it has no Abbe number.", "Sunlight (AM1.5G) offers 55.1 mA/cm² above the band gap of 0.79 eV, of which a film 500 nm thick on a mirror, with no reflection at its front, absorbs 50.4. With only the radiative loss of a perfect absorber with that gap, a film's efficiency would be 23.5%.", "Spin–orbit coupling, which is left out, narrows the least direct gap by 0.23 eV, and may move the onsets by as much.", "The onsets share the error of HSE06's gap. In our tests on 27 semiconductors to which it gave under 1 eV, HSE06 missed the measured gap by 0.2 eV on average."]}, "run_times": {"this_property": ["HSE06 single point with band energies (8 atoms, 75 k-points, bands at 2 k-points): 71 s on 16 vCPUs (Intel Xeon).", "r²SCAN+rVV10 single point with independent-particle optics, 2 runs (8 atoms, 147 k-points): 23 s (1 k-point for the optics, 11 empty bands) and 3.1 min (42 empty bands) on 4 vCPUs (AMD EPYC).", "Together these used 33 vCPU-minutes."]}}